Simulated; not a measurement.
{"formula": "Y3Co7B2", "space_group": "P6_3/mmc", "property": "relaxed structure and formation energy", "method": {"name": "r²SCAN", "program": "dft", "known_error": "On magnetic metals in our tests, it missed measured formation enthalpies by 0.08 eV per atom and volumes by 2% on average. Its competing phases and elements may have used any of our builds. Put on one zero, their energies agreed within 0.13 meV per atom in nine of ten, but about one magnetic run in fifty ended in another state."}, "notes": ["A learned potential took the relaxation's first steps, and DFT finished it. No distortion of lower symmetry was looked for, except any that an order of spins or orbitals brings, so the crystal may be unstable against one.", "The hull is built from a list of measured and predicted phases of these elements, in the same method. Most of those were relaxed by a learned potential and then loosely by DFT, which in a few left the potential's cell as it was.", "In our tests the cohesive energies of 22 transition metals missed by 0.4 eV per atom on average, and a compound carries its elements' errors in proportion.", "The states at the Fermi level are averaged over about 0.1 eV.", "A label such as Y1 counts that element's sites, in the structure's order.", "The formation energy is relative to hcp Y (ferromagnetic in r²SCAN, unlike the real metal; the moments lower that metal by about 40 meV per Y atom), ferromagnetic fcc Co (lower in r²SCAN than its usual form) and α-rhombohedral B.", "Our list of phases has no other structure of this formula, so none was compared.", "r²SCAN puts the magnetic metals Cr, Fe and Co too low in energy beside many of their compounds, so one that has been made can seem unstable, most of all where that element is among its competing phases. In our tests, the formation energies of CoSb, Co₂P, Zr₂Co, HfCo₂, FeGe, FeSi and Cr₃Si lay about 0.1 to 0.2 eV per atom above measured ones, but those of Pt's alloys with Cr or Fe (CrPt₃, FePt, FePt₃ and Fe₃Pt) lay about as far below.", "r²SCAN can give a metal moments that are too large, or that the real one lacks, and can choose the wrong order."], "caution": "Some of these results are doubtful; see the notes after them.", "structure": {"cell": {"a": 5.072, "c": 14.202}, "sites": [["Y", "2c", "1/3", "2/3", 0.25], ["Y", "4f", "1/3", "2/3", 0.0336], ["Co", "2a", 0, 0, 0], ["Co", "12k", 0.1661, 0.3322, 0.6469], ["B", "2b", 0, 0, 0.25], ["B", "2d", "1/3", "2/3", 0.75]], "relaxed_in": "r²SCAN", "before_relaxation": {"source": "a guess, made by putting other elements into another crystal's structure, and relaxing or resizing it with learned potentials", "space_group": "P6_3/mmc", "cell": {"a": 5.047, "c": 14.162}, "sites": [["Y", "2c", "1/3", "2/3", 0.25], ["Y", "4f", "1/3", "2/3", 0.0355], ["Co", "2a", 0, 0, 0], ["Co", "12k", 0.1654, 0.3308, 0.648], ["B", "2b", 0, 0, 0.25], ["B", "2d", "1/3", "2/3", 0.75]]}}, "values": {"formation_energy_eV_per_atom": -0.21, "energy_above_hull_meV_per_atom": 91, "cohesive_energy_eV_per_atom": 5.03, "band_gap_eV": 0.0, "states_at_fermi_level_per_eV_per_atom": 0.57, "unenhanced_sommerfeld_coefficient_mJ_per_K2_per_mol_of_atoms": 1.34, "density_g_per_cm3": 7.36, "volume_Å3_per_atom": 13.18, "magnetic_order": "antiferromagnetic", "kind_of_order_is_decided_in_this_method": false, "net_moment_μB_per_formula_unit": 0.0, "dimensions_of_bonding": 3, "is_polar": false, "nearest_neighbours_Å": {"Co–B": 2.07, "Co–Co": 2.53, "Y–B": 2.93, "Y–Co": 2.93}, "neighbours": {"Y1": "6 B at 2.93 Å, 12 Co at 2.93 Å and 2 Y at 3.07 Å", "Y2": "12 Co (3 at 2.95, 3 at 2.97 and 6 at 3.00 Å) and 4 Y (1 at 3.07 and 3 at 3.08 Å)", "Co1": "6 Co at 2.55 Å and 6 Y at 2.97 Å [icosahedron]", "Co2": "2 B at 2.07 Å (90° apart), 5 Co (2 at 2.53, 2 at 2.54 and 1 at 2.55 Å) and 5 Y (2 at 2.93, 1 at 2.95 and 2 at 3.00 Å) [1 more Co at 2.93 Å]", "B1": "6 Co at 2.07 Å and 3 Y at 2.93 Å [BCo₆Y₃ tricapped trigonal prism]", "B2": "6 Co at 2.07 Å and 3 Y at 2.93 Å [BCo₆Y₃ tricapped trigonal prism]"}, "lowest_mixture_of_other_formulas": [{"formula": "Y3Co8", "space_group": "Im-3m", "share_of_atoms": 0.573, "formation_energy_eV_per_atom": -0.14, "structure_is_by_analogy": true}, {"formula": "YCo2B2", "space_group": "I4/mmm", "share_of_atoms": 0.365, "formation_energy_eV_per_atom": -0.526, "structure_is_from": "the Materials Project"}, {"formula": "YCoB", "space_group": "P4/nmm", "share_of_atoms": 0.062, "formation_energy_eV_per_atom": -0.463, "structure_is_from": "Alexandria"}], "energy_above_that_mixture_meV_per_atom": 91}, "notes_on_the_results": {"notes": ["The relaxed crystal is itself among the listed phases, one built by analogy with a form of Y₃Ni₇B₂.", "The magnetic order is undecided, since the lowest states are too close to rank with confidence."]}, "run_times": {"relaxation_and_ground_state": ["The learned potential PET-OMat, first guess at the structure, which DFT may not use (24 atoms): 7 s on 4 vCPUs (Intel Xeon).", "r²SCAN single point, 2 runs (24 atoms): 19 s (192 k-points, light settings) and 25 s (50 k-points, spin-polarised) on 4 vCPUs (Intel Xeon).", "r²SCAN single point, 59 runs (spin-polarised): from 15 s to 6.0 min (both of those: 24 atoms, 192 k-points, light settings) on 16 vCPUs, summing to 1.8 h.", "r²SCAN relaxation, 10 runs (spin-polarised): from 53 s (24 atoms, 192 k-points, 7 steps) to 6.9 min (48 atoms, 60 k-points, 10 steps) on 16 vCPUs, summing to 25 min.", "r²SCAN single point, with its SCF unconverged (24 atoms, 192 k-points, spin-polarised, light settings): 16 min on 16 vCPUs (Intel Xeon).", "r²SCAN single point (24 atoms, 192 k-points, spin-polarised, light settings): 28 min on 32 vCPUs (Intel Xeon).", "r²SCAN single point (24 atoms, 192 k-points, spin-polarised, light settings): 4.1 min on 16 vCPUs (Intel Xeon).", "r²SCAN single point with band energies (24 atoms, 400 k-points, bands at 122 k-points, spin-polarised): 47 s on 16 vCPUs (AMD EPYC).", "Together these used 56 vCPU-hours."]}}